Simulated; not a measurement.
{"material": "A free film of polar orthorhombic (Pca2₁) HfO2 with (100) faces, 4 layers of cations thick, at its crystal's own lattice, with 2 × (H2O taken up) on each face of the cell", "series": ["A free film of polar orthorhombic (Pca2₁) HfO2 with (100) faces, 4 layers of cations thick, at its crystal's own lattice, with both faces ended alike. What changes is the ending.", "A free film of polar orthorhombic (Pca2₁) HfO2 with (100) faces, at its crystal's own lattice, with 2 × (H2O taken up) on each face of the cell. What changes is the thickness.", "A free film of HfO2 with faces that come from the fluorite cube's {100}, 4 layers of cations thick, at its crystal's own lattice, with 2 × (H2O taken up) on each face of the cell. What changes is the phase and its face.", "A free film of a compound in the phase polar orthorhombic (Pca2₁) with (100) faces, 4 layers of cations thick, at its crystal's own lattice, with 2 × (H2O taken up) on each face of the cell. What changes is the compound."], "method": "Plane-wave PAW DFT in VASP 6.6.1, with static nuclei and a 600 eV cutoff, on a neutral periodic film of Hf8O20H8 with 14 Å of vacuum and a dipole correction. It was cut from the crystal's r²SCAN+rVV10 structure (indexed on a cell of 5.225, 5.015 and 5.038 Å at 90.0°, 90.0° and 90.0°), with a face of 5.015 × 5.038 Å at 90.0°. Energies are on a 2×2 k-mesh that is shifted off Γ. Levels are on a 2×2 one with Γ, which can miss a band's edge, and so are HSE06's energies, as differences from r²SCAN+rVV10's. One-shot HSE06 is HSE06's energy and levels on r²SCAN+rVV10's orbitals, without self-consistency. There is no vibrational energy, substrate or electrode. The learned potential PET-MAD, with an electrostatic term of ours, relaxed 612 arrangements of a face on 1 cut of the crystal, with the inside held, and then 48 whole films. It also relaxed 6 starts made from the forms that like films take at another thickness or strain, in a smaller cell or in a like compound. This film comes from such a start. With steps from PET-MAD, r²SCAN+rVV10 relaxed 5 structures, and this is the lowest that keeps the phase. The others ended +0.02, +0.02, +0.02 and +0.03 eV from it. No larger cell was searched, and no other phase unless this film or a like one fell into it. Every atom was free, with no symmetry. The other functionals' values are single points on that structure and on its crystal's. By our own marks, a film keeps its phase if at most a twentieth of its middle layers' bonds break, as few are new, and as vectors they lie within 0.35 Å of the crystal's on average. A bond that moves by over 1.2 Å counts as broken.", "known_errors": ["r²SCAN+rVV10's adsorption energies of water, with no vibrations, against 10 heats measured on oxides' powders: 39% off on average (our mark is 25%), and 10 are too large in size; the changes between them are 59% off (mark 50%), and 26 of 33 go the right way. This missed our marks.", "r²SCAN+rVV10's adsorption energies of water and ammonia, with no vibrations, against 6 from thermal desorption off single faces of TiO2 and MgO: 24% off on average (our mark is 25%), and 5 are too large in size; the changes between them are 40% off (mark 50%), and 6 of 6 go the right way. This met our marks.", "r²SCAN+rVV10's surface energies with water, against 7 measured on powders: 62% off on average (our mark is 25%), and 0 are too large in size; the changes between them are 92% off (mark 50%), and 13 of 17 go the right way. This missed our marks.", "The crystals' ionisation energies in HSE06, one-shot or self-consistent, against 9 from photoemission on oxides and GaN: 7% off on average (our mark is 10%), and 3 are too large in size; the changes between them are 71% off (mark 50%), and 24 of 27 go the right way. This missed our marks.", "A search with twice the effort, from another seed, found a lower form, by over 0.02 J/m², in 3 of 34 films with an ending or moved ions that keep their phase. The largest gain was 0.09 J/m², or 8% of their mean surface energy.", "The records give the forms so found, but a film with no such start may have missed as much.", "With hydrogen on the faces, the levels depend on which of several nearly tied arrangements is lowest. In 33 of our first 94 watered films with several forms, those within 0.1 eV of each other differed by over 0.5 eV in the vacuum's step, and by up to 1.9 eV, or 30% of an ionisation energy.", "In PBEsol, Quantum ESPRESSO's energies for each area differ from VASP's by 1.1% on average, in 82 of our bare films.", "On average over the 348 of our bare HfO2 films that had both, one-shot HSE06 differs from self-consistent HSE06 by 0.3% in the energy for each area, +0.05 eV (+0.6%) in the ionisation energy and +0.13 eV (+2.5%) in the gap.", "Another code, our DFT code, with its own PAW files, puts the polar, antipolar and tetragonal crystals' r²SCAN+rVV10 energies over the monoclinic's within 2.1 meV per cation of VASP's, and within 3.5%."], "thickness_at_the_crystal's_density_nm": 1.04, "r²SCAN+rVV10_phase": "Of the 42 bonds that its middle has as cut, it has broken 0, and it has made 0 new. As vectors they lie 0.06 Å from the crystal's. The coordination there is 6.7. So it keeps its phase.", "energies": {"about": "The film's energy over that of its crystal and the gases, for the area of its two faces, so it's their mean. The cell takes up 4 H2O, as free molecules at 0 K.", "surface_energy_J_per_m2": {"r²SCAN+rVV10": -0.053, "r²SCAN": -0.102, "PBEsol": -0.176, "LDA": -0.481, "one-shot HSE06": 0.024, "HSE06": 0.019}, "the_compound's_usual_phase": "monoclinic (P2₁/c)", "the_film's_energy_over_that_phase's_crystal_and_the_gases_meV_per_cation": {"r²SCAN+rVV10": 23.7, "r²SCAN": 21.6, "PBEsol": -9.4, "LDA": -141.1, "one-shot HSE06": 81.4, "HSE06": 79.8}, "its_own_crystal's_part_of_that_meV_per_cation": {"r²SCAN+rVV10": 44.8, "r²SCAN": 61.7, "PBEsol": 60.0, "LDA": 48.6, "one-shot HSE06": 71.9, "HSE06": 72.4}, "coverage": "7.92 × (H2O taken up) per nm²", "energy_of_the_change_from_the_bare_film_eV": {"for": "each (H2O taken up)", "r²SCAN+rVV10": -1.572, "r²SCAN": -1.387, "PBEsol": -1.397, "LDA": -1.862, "one-shot HSE06": -1.153, "HSE06": -1.152, "methods_agree_on_the_sign": "yes"}}, "r²SCAN+rVV10_stress": {"about": "The film's stress beyond its crystal's, as the mean of its two faces. It's positive where a face would shrink, and x is along the cell's first axis.", "surface_stress_N_per_m": {"xx": 0.51, "yy": -1.29, "xy": -1.34}}, "r²SCAN+rVV10_polarisation": {"cations'_mean_shift_against_the_anions_along_x_y_and_the_normal_A": {"in_the_crystal": [0.0, -0.287, 0.0], "in_the_film's_middle": [0.013, -0.276, 0.0]}, "about_that_shift": "The film's is the crystal's, plus the mean change in each middle cation's offset from the centre of the 8 anions that are its nearest in the unstrained crystal.", "that_shift_in_the_middle_along_the_crystal's_as_percent_of_it": 96}, "levels_eV": {"the_top's_vacuum_over_the_bottom's": {"r²SCAN+rVV10": -0.01, "r²SCAN": -0.01, "PBEsol": -0.01, "LDA": -0.01, "HSE06": -0.01}, "about_the_edges": "Against the vacuum beside each face. The film's own edges are its last filled and first empty levels, wherever in the film they lie. The crystal's edges are those of the bulk, placed by the mean potential at the middle layers' cations, so they leave out surface states and confinement.", "the_film's_own_edges": {"r²SCAN+rVV10": {"top": {"ionisation_energy": 6.37, "electron_affinity": 1.23}, "bottom": {"ionisation_energy": 6.38, "electron_affinity": 1.24}, "gap": 5.14}, "one-shot HSE06": {"top": {"ionisation_energy": 7.14, "electron_affinity": 0.78}, "bottom": {"ionisation_energy": 7.15, "electron_affinity": 0.79}, "gap": 6.36}, "HSE06": {"top": {"ionisation_energy": 7.1, "electron_affinity": 0.82}, "bottom": {"ionisation_energy": 7.11, "electron_affinity": 0.83}, "gap": 6.28}}, "the_crystal's_edges": {"r²SCAN+rVV10": {"top": {"ionisation_energy": 6.23, "electron_affinity": 1.24}, "bottom": {"ionisation_energy": 6.24, "electron_affinity": 1.25}, "gap": 4.99}, "one-shot HSE06": {"top": {"ionisation_energy": 6.99, "electron_affinity": 0.74}, "bottom": {"ionisation_energy": 6.99, "electron_affinity": 0.75}, "gap": 6.24}, "HSE06": {"top": {"ionisation_energy": 6.96, "electron_affinity": 0.81}, "bottom": {"ionisation_energy": 6.97, "electron_affinity": 0.82}, "gap": 6.15}}, "change_in_the_crystal's_ionisation_energy_from_the_bare_film_as_the_faces'_mean": {"r²SCAN+rVV10": -1.7, "one-shot HSE06": -1.71, "HSE06": -1.72, "methods_agree_on_the_sign": "yes"}}, "r²SCAN+rVV10_structure": {"about": "Coordinations are Hoppe's effective ones, with their weighted bond lengths. An anion's charge is Bader's, with its hydrogens'. A face's anions are those down to 1.2 Å under its outer layer of cations.", "space_group_within_0.05_A": "Pc", "its_cut_leaves_two_like_faces": true, "the_crystal": {"coordination": 6.8, "bond_A": 2.131, "bader_charge_e": 2.66, "anions": ["4 O on 3 cations at 2.10 Å, -1.32 e", "4 O on 4 cations at 2.17 Å, -1.34 e"]}, "layers_of_cations_from_the_top": {"coordination": [6.6, 6.7, 6.7, 6.6], "bond_A": [2.125, 2.127, 2.127, 2.125], "bader_charge_e": [2.65, 2.66, 2.66, 2.65]}, "spacings_between_them_A": [2.636, 2.621, 2.636], "their_changes_from_the_crystal's_percent": [0.9, 0.3, 0.9], "each_face's_anions_and_any_foreign_ones_inside": {"top": ["1 O on 2 cations at 2.01 Å, -1.26 e", "1 O on 3 cations at 2.12 Å, -1.33 e", "2 OH on 2 cations at 2.19 Å, -0.70 e", "1 OH2 on 1 cation at 2.30 Å, +0.02 e"], "bottom": ["1 O on 2 cations at 2.01 Å, -1.26 e", "1 O on 3 cations at 2.12 Å, -1.33 e", "2 OH on 2 cations at 2.19 Å, -0.70 e", "1 OH2 on 1 cation at 2.30 Å, +0.02 e"]}, "cell_A": [[5.015, 0.0, 0.0], [0.0, 5.038, 0.0], [0.0, 0.0, 26.7]], "fractional_positions": {"H": "0.9937 0.0067 0.7371; 0.5246 0.5606 0.7241; 0.8464 0.2696 0.7191; 0.2213 0.7444 0.6820; 0.2212 0.2445 0.3180; 0.8462 0.7697 0.2808; 0.5244 0.0607 0.2759; 0.9936 0.5068 0.2629", "O": "0.0239 0.1868 0.7263; 0.5875 0.4504 0.6970; 0.4667 0.9433 0.6873; 0.0715 0.6176 0.6759; 0.9270 0.1089 0.6247; 0.4540 0.4940 0.6023; 0.4650 0.9972 0.5921; 0.9273 0.6065 0.5752; 0.0693 0.1034 0.5234; 0.5381 0.4916 0.5044; 0.5381 0.9916 0.4956; 0.0693 0.6034 0.4765; 0.9272 0.1065 0.4247; 0.4649 0.4973 0.4078; 0.4539 0.9941 0.3977; 0.9269 0.6090 0.3753; 0.0713 0.1177 0.3241; 0.4665 0.4433 0.3126; 0.5873 0.9504 0.3029; 0.0237 0.6869 0.2737", "Hf": "0.2745 0.2420 0.6547; 0.7211 0.7490 0.6409; 0.7353 0.2471 0.5555; 0.2669 0.7423 0.5426; 0.2668 0.2424 0.4574; 0.7352 0.7471 0.4444; 0.7209 0.2491 0.3591; 0.2743 0.7420 0.3453"}}, "run_times": ["a crystal's r²SCAN+rVV10 relaxation in VASP, with steps from PET-MAD (12 atoms): 430 s on 8 vCPUs (AMD EPYC).", "a search of the faces with the learned potential PET-MAD, 5 runs (24 to 36 atoms): 119 to 406 s each on 16 vCPUs (AMD EPYC, Intel Xeon).", "a film's r²SCAN+rVV10 relaxation in VASP, with steps from PET-MAD, 9 runs (24 to 36 atoms): 209 to 1,716 s each on 16 vCPUs (AMD EPYC, Intel Xeon).", "relaxations with the learned potential PET-MAD, 4 runs (24 to 36 atoms): 29 to 42 s each on 8 vCPUs (AMD EPYC, Intel Xeon).", "a film's single points in VASP, in r²SCAN+rVV10, r²SCAN, PBEsol and the LDA, with Bader's charges by critic2, 2 runs (24 to 36 atoms): 359 to 436 s each on 16 vCPUs (AMD EPYC).", "a film's one-shot HSE06 single point in VASP, after one in r²SCAN+rVV10, 2 runs (24 to 36 atoms): 165 to 276 s each on 16 vCPUs (AMD EPYC).", "a film's HSE06 single point in VASP, after one in r²SCAN+rVV10, 2 runs (24 to 36 atoms): 898 to 1,149 s each on 16 vCPUs (Intel Xeon).", "a crystal's single points in VASP, in r²SCAN+rVV10, r²SCAN, PBEsol and the LDA, with Bader's charges by critic2, 2 runs (12 atoms): 174 to 257 s each on 8 vCPUs (AMD EPYC).", "a crystal's one-shot HSE06 single point in VASP, after one in r²SCAN+rVV10, 3 runs (12 atoms): 95 to 135 s each on 8 vCPUs (AMD EPYC).", "a crystal's HSE06 single point in VASP, after one in r²SCAN+rVV10 (12 atoms): 544 s on 16 vCPUs (AMD EPYC).", "a crystal's HSE06 single point in VASP, after one in r²SCAN+rVV10, 2 runs (12 atoms): 583 to 599 s each on 32 vCPUs (AMD EPYC).", "a crystal's r²SCAN+rVV10 relaxation in VASP, with steps from PET-MAD (12 atoms): 473 s on 16 vCPUs (AMD EPYC).", "a crystal's single points in VASP, in r²SCAN+rVV10, r²SCAN, PBEsol and the LDA, with Bader's charges by critic2 (12 atoms): 176 s on 16 vCPUs (AMD EPYC).", "a molecule's r²SCAN+rVV10 relaxation in VASP, and its single points in the other functionals (3 atoms): 457 s on 16 vCPUs (AMD EPYC)."]}